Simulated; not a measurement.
{"material": "WB on Si(001)", "family": "metallic compounds on silicon and germanium", "design": {"semiconductor": "Si", "face": "(001)", "contact": "WB"}, "name": "WB on Si(001)", "semiconductor": "Si", "semiconductor_face": "(001)", "contact": "WB", "contact_structure": "relaxed from COD 9008954", "contact_space_group": "I4_1/amd", "spin": "none, so any magnetic order is left out", "terminating_element": null, "segregated_element": null, "method": "Periodic cells of alternating semiconductor and contact, each with two interfaces and its own orientation of the contact, which takes the strain. The learned potential PET-MAD chose each cell's endings and arrangement. Our DFT code then relaxed all but the semiconductor's middle in r²SCAN (PAW, 480 eV). A barrier joins r²SCAN's Fermi level to the bulk's HSE06 band edges through the electrostatic potential in that middle, with spin–orbit coupling in the valence edge. It and the interface energy are means of the cell's two interfaces. The interface energy is against the bulk semiconductor and the strained contact, whose strain energy is the learned potential's, at the chemical potentials given, and against the pure element for any added atoms. A relaxation has settled once its forces are under 0.12 eV/Å and the next step promises under 0.03 eV, or once they are under 0.35 eV/Å and two steps have gained under 0.03 eV.", "check_against_measurements": {"summary": "This method failed its comparison with measurements on such contacts. Against published barriers of 12 compound contacts on Si and Ge, half of them sputtered nitrides and most with one reading, it was 0.30 eV off (root mean square). The difference between two contacts was 0.36 eV off, which is worse than the 0.26 eV of predicting none, and had the right sign in only 7 of 18 pairs that differ by 0.2 eV or more. Three of the nitrides, including the worst miss, had an amorphous layer at the interface, which the calculation lacks, but it fails without them too. SiGe and interface energies are unchecked. So these values are this method's, and aren't known to be a real contact's.", "properties": {}}, "notes": ["with one cell, the barrier is that of the arrangement found, and another search could give a different one", "every interface is clean and at 0 K; the search lets the outer 3 to 4 Å of each crystal mix, which for a reactive metal can take up most or all of the contact, as that may be only 11 Å thick", "the search is short and can miss the lowest arrangement, and the barriers have no image lowering or band bending", "the k-mesh is shifted to leave out the zone's centre, so states at a band's very edge aren't sampled; a negative barrier means that the Fermi level lies in the band, and its size is rough", "VASP supplied the band edges' small steps from the k-mesh to the true extrema, and the spin–orbit shift"], "electron_barrier_eV": 0.49, "hole_barrier_eV": 0.63, "hse06_band_gap_eV": 1.12, "interface_energy_J_per_m2": 1.94, "values_are": "means over the cells", "cells_without_a_result": 0, "barrier_standard_error_eV": 0.14, "barrier_standard_error_is": "from the 0.14 eV by which such a contact's cells usually scatter", "chemical_potentials_against_the_elements_eV": {"Si": 0.0, "W": -0.38, "B": -0.38}, "cells": [{"contact_face": "(001)", "contact_strains_percent": [-2.8, -2.8], "area_angstrom2": 74.0, "formula": "B64Si80W63", "electron_barrier_eV": 0.49, "hole_barrier_eV": 0.63, "interface_energy_J_per_m2": 1.94, "rough_electron_barriers_at_the_semiconductors_upper_and_lower_faces_from_the_field_in_its_middle_eV": [0.43, 0.55], "depth_of_the_deepest_atom_whose_bonding_differs_from_the_bulks_angstrom": 4.1, "k_mesh": [4, 4, 1], "largest_force_eV_per_angstrom": 0.1, "relaxation_settled": true, "thickest_mixed_layer_angstrom": 0.0, "contact_atoms": 127, "contact_atoms_over_3.6_angstrom_from_the_semiconductors": 91, "structure_from_the_learned_potential": {"lattice_angstrom": [[3.846, 7.693, 0.0], [-7.693, 3.846, 0.0], [4.105, -0.708, 38.524]], "species": ["W", "W", "W", "W", "W", "W", "W", "W", "B", "B", "B", "B", "B", "B", "B", "B", "B", "B", "B", "B", "B", "B", "B", "B", "W", "W", "W", "W", "W", "W", "W", "Si", "Si", "Si", "Si", "Si", "Si", "Si", "Si", "Si", "Si", "Si", "Si", "Si", "Si", "Si", "Si", "Si", "Si", "Si", "Si", "Si", "Si", "Si", "Si", "Si", "Si", "Si", "Si", "Si", "Si", "Si", "Si", "Si", "Si", "Si", "Si", "Si", "Si", "Si", "Si", "Si", "Si", "Si", "Si", "Si", "Si", "Si", "Si", "Si", "Si", "Si", "Si", "Si", "Si", "Si", "Si", "Si", "Si", "Si", "Si", "Si", "Si", "Si", "Si", "Si", "Si", "Si", "Si", "Si", "Si", "Si", "Si", "Si", "Si", "Si", "Si", "Si", "Si", "Si", "Si", "W", "W", "W", "W", "W", "W", "W", "W", "B", "B", "B", "B", "B", "B", "B", "B", "B", "B", "B", "B", "B", "B", "B", "B", "W", "W", "W", "W", "W", "W", "W", "W", "W", "W", "W", "W", "W", "W", "W", "W", "B", "B", "B", "B", "B", "B", "B", "B", "B", "B", "B", "B", "B", "B", "B", "B", "W", "W", "W", "W", "W", "W", "W", "W", "W", "W", "W", "W", "W", "W", "W", "W", "B", "B", "B", "B", "B", "B", "B", "B", "B", "B", "B", "B", "B", "B", "B", "B", "W", "W", "W", "W", "W", "W", "W", "W"], "cartesian_positions_angstrom": [[-4.225, 7.47, -14.051], [-3.251, 4.583, -14.04], [0.572, 2.656, -14.028], [-0.366, 5.544, -14.014], [-1.331, 8.423, -14.015], [-6.162, 3.615, -14.008], [-2.3, 1.699, -14.001], [2.52, 6.507, -13.986], [-5.205, 5.548, -13.32], [-2.287, 6.503, -13.31], [1.564, 4.567, -13.282], [-4.22, 2.65, -13.281], [-1.344, 3.627, -13.272], [0.603, 7.481, -13.25], [-3.265, 9.432, -13.224], [-0.388, 0.69, -13.191], [-3.746, 6.02, -12.335], [-1.838, 9.892, -12.288], [-6.664, 5.012, -12.275], [0.107, 4.087, -12.269], [-0.822, 7.003, -12.27], [-2.783, 3.157, -12.246], [-4.658, 8.953, -12.228], [2.048, 7.928, -12.218], [-4.706, 4.113, -11.561], [-5.685, 6.946, -11.526], [-2.79, 7.95, -11.532], [-0.891, 2.178, -11.488], [1.123, 5.975, -11.486], [-1.786, 5.121, -11.468], [0.085, 8.942, -11.431], [-6.994, 4.383, -10.308], [-4.13, 9.854, -10.303], [-3.769, 6.017, -10.032], [-0.607, 6.944, -10.034], [0.096, 4.041, -10.005], [-4.457, 2.925, -9.36], [-2.018, 8.805, -9.336], [-2.136, 1.882, -9.164], [-5.81, 5.97, -8.879], [1.719, 5.816, -8.9], [-1.908, 5.478, -8.703], [1.876, 7.76, -7.609], [-5.586, 4.014, -7.524], [-1.981, 7.488, -7.422], [1.831, 3.956, -7.455], [-1.921, 3.574, -7.462], [0.008, 7.7, -6.145], [-3.793, 3.854, -6.069], [-3.91, 7.694, -6.108], [-7.663, 3.846, -6.239], [-0.034, 3.832, -6.085], [0.0, 9.616, -4.76], [-3.846, 5.77, -4.76], [-3.846, 9.616, -4.76], [0.0, 1.923, -4.76], [0.0, 5.77, -4.76], [1.923, 5.77, -3.4], [-1.923, 1.923, -3.4], [-1.923, 5.77, -3.4], [-1.923, 9.616, -3.4], [-5.77, 5.77, -3.4], [1.923, 7.693, -2.04], [-1.923, 3.846, -2.04], [-1.923, 7.693, -2.04], [-5.77, 3.846, -2.04], [-5.77, 7.693, -2.04], [-3.846, 7.693, -0.68], [-7.693, 3.846, -0.68], [0.0, 3.846, -0.68], [0.0, 7.693, -0.68], [-3.846, 3.846, -0.68], [-3.846, 9.616, 0.68], [0.0, 1.923, 0.68], [0.0, 5.77, 0.68], [0.0, 9.616, 0.68], [-3.846, 5.77, 0.68], [-1.923, 5.77, 2.04], [-1.923, 9.616, 2.04], [-5.77, 5.77, 2.04], [1.923, 5.77, 2.04], [-1.923, 1.923, 2.04], [-1.923, 7.693, 3.4], [-5.77, 3.846, 3.4], [-5.77, 7.693, 3.4], [1.923, 7.693, 3.4], [-1.923, 3.846, 3.4], [0.0, 3.846, 4.76], [0.0, 7.693, 4.76], [-3.846, 3.846, 4.76], [-3.846, 7.693, 4.76], [-3.846, 11.539, 4.76], [-0.003, 5.812, 6.165], [-0.086, 9.564, 6.115], [-3.785, 5.767, 6.093], [-3.919, 9.656, 6.155], [0.088, 1.907, 6.134], [-1.922, 1.492, 7.285], [1.826, 6.657, 7.477], [-5.605, 5.622, 7.521], [-2.035, 9.415, 7.542], [-1.923, 5.698, 7.563], [-2.079, 3.545, 8.578], [-5.663, 3.656, 8.826], [-2.249, 7.57, 9.119], [0.015, 6.694, 9.403], [-5.211, 7.038, 9.353], [2.188, 5.483, 9.487], [-3.6, 2.451, 10.014], [0.152, 0.42, 10.016], [-0.366, 3.445, 10.048], [-0.585, 8.181, 11.352], [-3.505, 7.249, 11.368], [-5.425, 3.418, 11.448], [-2.492, 4.296, 11.477], [0.39, 5.342, 11.468], [-6.375, 6.278, 11.513], [-1.539, 1.491, 11.55], [-4.464, 10.138, 11.576], [-1.587, 6.268, 12.13], [-4.415, 5.319, 12.139], [-2.521, 9.156, 12.15], [1.318, 7.27, 12.228], [-3.506, 2.42, 12.248], [-5.395, 8.193, 12.244], [-0.587, 3.408, 12.282], [-7.32, 4.359, 12.287], [-2.038, 7.72, 13.16], [-3.969, 3.884, 13.222], [-1.087, 4.851, 13.242], [-4.912, 6.752, 13.235], [0.829, 8.682, 13.248], [-2.988, 10.601, 13.274], [1.804, 5.799, 13.286], [-0.119, 1.952, 13.299], [-3.0, 5.811, 13.95], [-0.134, 6.772, 13.957], [-1.085, 9.634, 13.974], [-3.94, 8.659, 13.98], [-2.05, 2.923, 14.002], [-5.872, 4.835, 14.0], [0.849, 3.866, 14.007], [2.764, 7.725, 14.026], [1.804, 5.798, 15.82], [-4.923, 6.759, 15.829], [-2.04, 7.72, 15.828], [-1.081, 4.841, 15.822], [-0.119, 1.953, 15.831], [-3.002, 10.604, 15.826], [-3.964, 3.876, 15.823], [0.838, 8.684, 15.826], [0.843, 3.877, 16.561], [-5.886, 4.835, 16.562], [-3.002, 5.798, 16.556], [-2.042, 2.915, 16.562], [2.765, 7.72, 16.564], [-3.963, 8.681, 16.559], [-1.08, 9.644, 16.558], [-0.118, 6.76, 16.558], [-5.406, 8.203, 17.592], [-4.443, 5.317, 17.594], [-1.56, 6.28, 17.593], [-0.599, 3.397, 17.595], [-7.329, 4.355, 17.596], [-2.52, 9.163, 17.594], [-3.484, 2.434, 17.594], [1.324, 7.24, 17.593], [0.364, 5.317, 18.327], [-6.367, 6.279, 18.329], [-3.483, 7.24, 18.329], [-2.522, 4.355, 18.328], [-1.561, 1.471, 18.33], [-4.445, 10.124, 18.327], [-5.405, 3.393, 18.328], [-0.598, 8.202, 18.33], [-5.405, 8.203, 20.162], [-4.444, 5.317, 20.166], [-1.559, 6.28, 20.163], [-0.598, 3.394, 20.165], [-7.328, 4.356, 20.163], [-2.52, 9.165, 20.165], [-3.483, 2.434, 20.169], [1.326, 7.242, 20.166], [0.364, 5.318, 20.894], [-6.368, 6.279, 20.896], [-3.483, 7.242, 20.895], [-2.523, 4.356, 20.899], [-1.56, 1.472, 20.9], [-4.442, 10.127, 20.895], [-5.406, 3.395, 20.902], [-0.598, 8.204, 20.9], [0.847, 3.875, 21.929], [-5.888, 4.837, 21.933], [-3.002, 5.799, 21.931], [-2.043, 2.912, 21.939], [2.773, 7.721, 21.931], [-3.961, 8.684, 21.931], [-1.075, 9.646, 21.942], [-0.117, 6.76, 21.93], [1.811, 5.796, 22.661], [-4.922, 6.76, 22.663], [-2.043, 7.72, 22.664], [-1.077, 4.838, 22.662], [-0.114, 1.949, 22.666], [-3.0, 10.605, 22.668], [-3.965, 3.876, 22.676], [0.848, 8.679, 22.673]]}, "structure_relaxed_in_r2scan": {"lattice_angstrom": [[3.846, 7.693, 0.0], [-7.693, 3.846, 0.0], [4.109, -0.701, 38.514]], "species": ["W", "W", "W", "W", "W", "W", "W", "W", "B", "B", "B", "B", "B", "B", "B", "B", "B", "B", "B", "B", "B", "B", "B", "B", "W", "W", "W", "W", "W", "W", "W", "Si", "Si", "Si", "Si", "Si", "Si", "Si", "Si", "Si", "Si", "Si", "Si", "Si", "Si", "Si", "Si", "Si", "Si", "Si", "Si", "Si", "Si", "Si", "Si", "Si", "Si", "Si", "Si", "Si", "Si", "Si", "Si", "Si", "Si", "Si", "Si", "Si", "Si", "Si", "Si", "Si", "Si", "Si", "Si", "Si", "Si", "Si", "Si", "Si", "Si", "Si", "Si", "Si", "Si", "Si", "Si", "Si", "Si", "Si", "Si", "Si", "Si", "Si", "Si", "Si", "Si", "Si", "Si", "Si", "Si", "Si", "Si", "Si", "Si", "Si", "Si", "Si", "Si", "Si", "Si", "W", "W", "W", "W", "W", "W", "W", "W", "B", "B", "B", "B", "B", "B", "B", "B", "B", "B", "B", "B", "B", "B", "B", "B", "W", "W", "W", "W", "W", "W", "W", "W", "W", "W", "W", "W", "W", "W", "W", "W", "B", "B", "B", "B", "B", "B", "B", "B", "B", "B", "B", "B", "B", "B", "B", "B", "W", "W", "W", "W", "W", "W", "W", "W", "W", "W", "W", "W", "W", "W", "W", "W", "B", "B", "B", "B", "B", "B", "B", "B", "B", "B", "B", "B", "B", "B", "B", "B", "W", "W", "W", "W", "W", "W", "W", "W"], "cartesian_positions_angstrom": [[-4.249, 7.475, -14.056], [-3.252, 4.587, -14.058], [0.584, 2.654, -14.047], [-0.372, 5.551, -14.044], [-1.331, 8.424, -14.04], [-6.173, 3.621, -14.026], [-2.313, 1.697, -14.034], [2.506, 6.504, -14.006], [-5.212, 5.535, -13.327], [-2.302, 6.501, -13.318], [1.556, 4.586, -13.286], [-4.237, 2.67, -13.29], [-1.34, 3.626, -13.293], [0.603, 7.473, -13.256], [-3.271, 9.431, -13.228], [-0.396, 0.679, -13.186], [-3.75, 6.014, -12.332], [-1.843, 9.877, -12.29], [-6.672, 5.021, -12.267], [0.098, 4.085, -12.298], [-0.839, 7.005, -12.296], [-2.785, 3.156, -12.271], [-4.672, 8.942, -12.22], [2.022, 7.933, -12.22], [-4.715, 4.099, -11.582], [-5.696, 6.953, -11.558], [-2.797, 7.949, -11.545], [-0.907, 2.161, -11.525], [1.107, 5.988, -11.506], [-1.781, 5.101, -11.487], [0.084, 8.946, -11.498], [-7.019, 4.348, -10.293], [-4.184, 9.87, -10.289], [-3.794, 5.99, -10.037], [-0.588, 6.987, -10.008], [0.08, 3.981, -9.979], [-4.498, 2.955, -9.361], [-2.054, 8.8, -9.334], [-2.152, 1.936, -9.175], [-5.859, 5.943, -8.869], [1.673, 5.819, -8.882], [-1.927, 5.491, -8.7], [1.883, 7.791, -7.624], [-5.56, 4.028, -7.467], [-1.982, 7.487, -7.416], [1.83, 3.937, -7.453], [-1.895, 3.591, -7.453], [0.015, 7.701, -6.153], [-3.762, 3.846, -6.047], [-3.913, 7.693, -6.1], [-7.66, 3.849, -6.239], [-0.019, 3.837, -6.072], [0.0, 9.616, -4.76], [-3.846, 5.77, -4.76], [-3.846, 9.616, -4.76], [0.0, 1.923, -4.76], [0.0, 5.77, -4.76], [1.923, 5.77, -3.4], [-1.923, 1.923, -3.4], [-1.923, 5.77, -3.4], [-1.923, 9.616, -3.4], [-5.77, 5.77, -3.4], [1.923, 7.693, -2.04], [-1.923, 3.846, -2.04], [-1.923, 7.693, -2.04], [-5.77, 3.846, -2.04], [-5.77, 7.693, -2.04], [-3.846, 7.693, -0.68], [-7.693, 3.846, -0.68], [0.0, 3.846, -0.68], [0.0, 7.693, -0.68], [-3.846, 3.846, -0.68], [-3.846, 9.616, 0.68], [0.0, 1.923, 0.68], [0.0, 5.77, 0.68], [0.0, 9.616, 0.68], [-3.846, 5.77, 0.68], [-1.923, 5.77, 2.04], [-1.923, 9.616, 2.04], [-5.77, 5.77, 2.04], [1.923, 5.77, 2.04], [-1.923, 1.923, 2.04], [-1.923, 7.693, 3.4], [-5.77, 3.846, 3.4], [-5.77, 7.693, 3.4], [1.923, 7.693, 3.4], [-1.923, 3.846, 3.4], [0.0, 3.846, 4.76], [0.0, 7.693, 4.76], [-3.846, 3.846, 4.76], [-3.846, 7.693, 4.76], [-3.846, 11.539, 4.76], [0.009, 5.809, 6.164], [-0.07, 9.561, 6.12], [-3.778, 5.772, 6.094], [-3.916, 9.644, 6.151], [0.084, 1.906, 6.128], [-1.909, 1.466, 7.302], [1.818, 6.654, 7.495], [-5.615, 5.637, 7.49], [-2.028, 9.41, 7.54], [-1.907, 5.72, 7.563], [-2.075, 3.54, 8.591], [-5.71, 3.679, 8.786], [-2.23, 7.578, 9.13], [0.058, 6.695, 9.349], [-5.242, 7.004, 9.35], [2.282, 5.458, 9.479], [-3.638, 2.48, 9.99], [0.111, 0.391, 9.964], [-0.353, 3.469, 10.029], [-0.59, 8.18, 11.334], [-3.513, 7.245, 11.373], [-5.442, 3.419, 11.479], [-2.501, 4.302, 11.489], [0.396, 5.356, 11.479], [-6.371, 6.282, 11.517], [-1.546, 1.473, 11.53], [-4.462, 10.147, 11.585], [-1.591, 6.272, 12.131], [-4.414, 5.32, 12.165], [-2.528, 9.165, 12.158], [1.312, 7.275, 12.259], [-3.502, 2.414, 12.241], [-5.398, 8.2, 12.243], [-0.593, 3.401, 12.281], [-7.333, 4.368, 12.288], [-2.041, 7.718, 13.137], [-3.97, 3.882, 13.217], [-1.094, 4.845, 13.242], [-4.92, 6.758, 13.224], [0.83, 8.684, 13.253], [-2.994, 10.608, 13.284], [1.806, 5.805, 13.285], [-0.133, 1.953, 13.303], [-3.002, 5.811, 13.946], [-0.139, 6.762, 13.968], [-1.09, 9.632, 13.97], [-3.943, 8.666, 13.971], [-2.058, 2.918, 14.009], [-5.879, 4.844, 13.998], [0.837, 3.869, 14.004], [2.75, 7.74, 14.037], [1.805, 5.802, 15.819], [-4.928, 6.766, 15.819], [-2.045, 7.725, 15.823], [-1.086, 4.844, 15.815], [-0.124, 1.962, 15.835], [-3.003, 10.613, 15.825], [-3.972, 3.876, 15.814], [0.839, 8.692, 15.832], [0.841, 3.882, 16.54], [-5.894, 4.843, 16.538], [-3.006, 5.802, 16.532], [-2.047, 2.92, 16.544], [2.763, 7.725, 16.544], [-3.964, 8.686, 16.535], [-1.085, 9.65, 16.537], [-0.121, 6.764, 16.534], [-5.408, 8.208, 17.59], [-4.448, 5.319, 17.587], [-1.566, 6.282, 17.585], [-0.603, 3.404, 17.595], [-7.332, 4.36, 17.598], [-2.525, 9.166, 17.59], [-3.488, 2.44, 17.597], [1.32, 7.245, 17.595], [0.358, 5.326, 18.308], [-6.371, 6.289, 18.309], [-3.485, 7.245, 18.313], [-2.526, 4.36, 18.308], [-1.566, 1.477, 18.313], [-4.446, 10.13, 18.309], [-5.41, 3.399, 18.309], [-0.604, 8.207, 18.31], [-5.407, 8.205, 20.159], [-4.448, 5.32, 20.173], [-1.564, 6.281, 20.165], [-0.606, 3.394, 20.175], [-7.333, 4.359, 20.171], [-2.524, 9.168, 20.173], [-3.486, 2.433, 20.178], [1.324, 7.249, 20.173], [0.361, 5.321, 20.882], [-6.369, 6.284, 20.886], [-3.486, 7.245, 20.882], [-2.527, 4.357, 20.89], [-1.562, 1.474, 20.893], [-4.446, 10.13, 20.884], [-5.407, 3.397, 20.891], [-0.602, 8.205, 20.888], [0.847, 3.881, 21.935], [-5.892, 4.839, 21.941], [-3.004, 5.799, 21.937], [-2.046, 2.915, 21.944], [2.766, 7.726, 21.939], [-3.972, 8.686, 21.936], [-1.079, 9.648, 21.944], [-0.122, 6.767, 21.935], [1.801, 5.807, 22.652], [-4.925, 6.761, 22.658], [-2.051, 7.721, 22.657], [-1.076, 4.847, 22.655], [-0.112, 1.954, 22.664], [-3.012, 10.605, 22.661], [-3.966, 3.879, 22.677], [0.839, 8.686, 22.674]]}}], "run_times": ["structure search with the learned potential PET-MAD (207 atoms): 1,058 s on 16 vCPUs (Intel Xeon).", "r²SCAN relaxation in our DFT code (207 atoms): 137 s on 16 vCPUs (AMD EPYC).", "r²SCAN single point in our DFT code (207 atoms): 1,124 s on 16 vCPUs (AMD EPYC)."]}